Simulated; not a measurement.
{"formula": "Y3AuAl3", "space_group": "C2/m", "property": "Bader charges", "method": {"name": "r²SCAN, with Bader's analysis of the density", "program": "our DFT code", "known_error": "In our tests on over 100 crystals, our DFT code's and VASP's mean charges of an element differed by 0.01 e in the median, and by about 0.3 e at most, in perchlorates, where our DFT code's match a calculation with all the electrons."}, "notes": ["Sites are numbered by element in the order of the structure's list, and are given only where an element's atoms differ by 0.05 e or more.", "A Bader charge is not an oxidation state: in a salt it's usually smaller, and in an alloy it also counts how the atoms share the space.", "Our own script averages the atoms' charges, and gives any maximum of the density on a bond between two like atoms of a non-metal or metalloid to those atoms.", "Electrons between the atoms, as in an electride, count as an atom's unless the density has a maximum there.", "The values leave out spin–orbit coupling."], "caution": "The crystal's structure or ground state is in some doubt; see the notes after the results.", "values": {"mean_charges_e": {"Y": 1.56, "Au": -2.76, "Al": -0.64}, "charges_of_unlike_sites_e": {"Y1": 1.62, "Y2": 1.5, "Y3": 1.57, "Al1": 0.63, "Al2": -1.54, "Al3": -1.02}, "mean_basin_volumes_Å3": {"Y": 17.9, "Au": 34.6, "Al": 25.3}}, "structure": {"cell": {"a": 10.886, "b": 4.441, "c": 14.469, "beta": 110.05}, "sites": [["Y", "4i", 0.0293, 0, 0.3796], ["Y", "4i", 0.1035, 0, 0.9226], ["Y", "4i", 0.2421, 0, 0.2273], ["Au", "4i", 0.2514, 0, 0.6085], ["Al", "4i", 0.3626, 0, 0.4613], ["Al", "4i", 0.3922, 0, 0.9239], ["Al", "4i", 0.4637, 0, 0.7667]], "relaxed_in": "r²SCAN", "starting_structure": "a calculated one from the Alexandria database"}, "ground_state": {"method": "r²SCAN", "program": "our DFT code", "energy_above_hull_meV_per_atom": 26, "magnetic_order": "ferromagnetic", "kind_of_order_is_decided_in_this_method": false}, "notes_on_the_results": {"notes": ["The remaining notes are on the crystal's structure and ground state.", "The magnetic order is undecided, since the lowest states are too close to rank with confidence. DFT often gives a metal weak moments that the real one lacks, so this one's may not be real."]}, "run_times": {"this_property": ["Our DFT code, r²SCAN single point with Bader charges (14 atoms, 288 k-points, spin-polarised): 52 s on 16 vCPUs (AMD EPYC)."]}}